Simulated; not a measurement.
{"material": "amorphous Si₀.₉B₀.₁O₀.₇₈N₀.₇₈ on 4H-SiC", "family": "amorphous insulators on GaN and silicon carbide", "design": {"channel": "4H-SiC", "host": "Si", "guest": "B", "share": 0.1, "nitrogen": 0.5}, "what": "one cell of amorphous Si₀.₉B₀.₁O₀.₇₈N₀.₇₈", "formula": "B5N39O39Si45", "method": "Quenched from the melt with the learned potential PET-MAD, which also gave the vibrations, and relaxed with its cell in r²SCAN (our DFT code). The gap with vibrations is from one snapshot, so its difference from the gap at rest is noisy. A gap is at Γ. It passes over one filled level for every 20 anions, and up to as many empty ones that are spread over fewer than ten atoms. The optical permittivity is from r²SCAN in VASP.", "check_against_measurements": {"summary": "Barriers for holes were compared with 18 photoemission values from three groups, mostly of simple oxides on GaN. A change of insulator within one group's values was 0.63 eV off, against 1.03 eV for predicting no change, but among the metal oxides alone it was hardly better than predicting no change. Barriers for electrons failed the same check (1.6 eV off, no better than no change), and oxynitrides, the interface's own dipole and the other properties are unchecked.", "properties": {"barrier for holes": {"bar": "missed, with an error in a change of 0.63 eV, where 0.5 was allowed and predicting no change gives 1.03", "least_change_taken_as_resolved": "0.65 eV"}}, "failed": {"barrier for electrons": "an error in a change of 1.63 eV, against a bar of 0.50 and 1.60 for predicting no change"}}, "known_limit": "Against 12 measured cases on GaN and SiC, ten of this method's conduction edges were within about 0.8 eV, as often high as low. MgO's was about 3 eV too low, and that of an oxide of Al and Ti 1.5 eV too high. So a change in the barrier for electrons between insulators was no better than predicting none.", "caveats": ["By our own rule, a cell is partly crystallised if its cations' strongest Bragg peak is over half a perfect crystal's. Glassy ones have 0.15 to 0.4 of it, and some lie between.", "The hybrid's gaps of these glasses can miss those of real films by about 2 eV either way. Silica's is 9.9 eV against a measured 8.9 (Afanas'ev and Stesmans, 2000), and MgO's barriers on GaN are 2.3 eV for holes and 0.1 for electrons, against a measured 1.2 and 2.8 (Supardan and colleagues, 2019)."], "quench_ps": 13.8, "partly_crystallised": false, "density_g_cm3": 2.443, "optical_permittivity_zz": 2.859, "gap_ev": {"r2scan": 3.711, "hse06": 4.664, "dielectric_dependent_pbe0": 6.325, "dielectric_dependent_pbe0_with_vibrations": 6.144}, "cations": {"B": {"anions_around": 2.8, "median_bond_angstrom": 1.413}, "Si": {"anions_around": 3.933, "median_bond_angstrom": 1.687}}, "largest_force_left_ev_angstrom": 0.04, "structure_from_learned_potential": {"lattice_angstrom": [[11.919, 0.0, 0.0], [0.0, 11.919, 0.0], [0.0, 0.0, 11.919]], "sites_fractional": [["O", 0.2623, 0.1646, 0.9016], ["N", 0.8975, 0.3437, 0.3362], ["B", 0.586, 0.9604, 0.6599], ["N", 0.587, 0.3502, 0.0702], ["O", 0.7853, 0.3367, 0.5287], ["Si", 0.3962, 0.8046, 0.2046], ["O", 0.4305, 0.0547, 0.1631], ["O", 0.3755, 0.6733, 0.2171], ["O", 0.5756, 0.0733, 0.6808], ["Si", 0.0357, 0.9086, 0.4722], ["N", 0.7786, 0.8316, 0.1566], ["Si", 0.4634, 0.3144, 0.1498], ["O", 0.4245, 0.2371, 0.6924], ["Si", 0.6857, 0.7592, 0.7143], ["O", 0.5114, 0.7064, 0.4745], ["B", 0.1493, 0.7575, 0.7523], ["O", 0.0178, 0.1562, 0.6974], ["Si", 0.4695, 0.187, 0.4102], ["Si", 0.104, 0.9689, 0.0273], ["O", 0.7455, 0.2007, 0.143], ["Si", 0.4129, 0.4667, 0.8431], ["B", 0.0483, 0.2983, 0.0167], ["Si", 0.9972, 0.3231, 0.4335], ["Si", 0.1441, 0.3735, 0.5629], ["O", 0.1087, 0.6599, 0.7801], ["N", 0.8361, 0.8895, 0.9479], ["Si", 0.376, 0.5432, 0.2507], ["N", 0.4516, 0.5153, 0.3685], ["N", 0.0113, 0.1758, 0.449], ["Si", 0.9346, 0.3901, 0.2028], ["Si", 0.6056, 0.8041, 0.4939], ["N", 0.7124, 0.8337, 0.3939], ["O", 0.7275, 0.1991, 0.3658], ["N", 0.1827, 0.0249, 0.1333], ["N", 0.4839, 0.5486, 0.9415], ["N", 0.5954, 0.89, 0.9997], ["O", 0.6714, 0.5739, 0.0632], ["O", 0.3323, 0.3685, 0.8795], ["Si", 0.4827, 0.5731, 0.4907], ["Si", 0.8556, 0.3612, 0.8903], ["Si", 0.2241, 0.9489, 0.6283], ["Si", 0.4677, 0.6585, 0.8388], ["N", 0.6669, 0.0144, 0.2358], ["Si", 0.5496, 0.2032, 0.6421], ["O", 0.6408, 0.8894, 0.7369], ["Si", 0.7498, 0.127, 0.2546], ["Si", 0.0604, 0.571, 0.6829], ["N", 0.7327, 0.4869, 0.7063], ["N", 0.3715, 0.1287, 0.5105], ["N", 0.1268, 0.3883, 0.4122], ["N", 0.3581, 0.2629, 0.086], ["O", 0.1183, 0.8055, 0.4614], ["N", 0.5291, 0.8536, 0.2503], ["O", 0.9445, 0.5334, 0.7312], ["Si", 0.8902, 0.0083, 0.9205], ["Si", 0.283, 0.0401, 0.856], ["N", 0.3517, 0.5864, 0.7823], ["O", 0.0334, 0.6367, 0.5665], ["O", 0.1656, 0.6106, 0.3858], ["O", 0.317, 0.9153, 0.5312], ["O", 0.5888, 0.5197, 0.5545], ["N", 0.9765, 0.2831, 0.918], ["Si", 0.524, 0.0008, 0.2486], ["N", 0.1858, 0.8499, 0.7168], ["Si", 0.6809, 0.8693, 0.2596], ["Si", 0.759, 0.3332, 0.3929], ["Si", 0.723, 0.3154, 0.0764], ["N", 0.0546, 0.9675, 0.3384], ["Si", 0.5429, 0.4185, 0.3131], ["O", 0.4382, 0.7818, 0.8756], ["N", 0.8196, 0.4187, 0.1224], ["B", 0.967, 0.6137, 0.204], ["O", 0.9029, 0.8716, 0.4928], ["O", 0.5557, 0.2345, 0.5075], ["N", 0.2759, 0.056, 0.7103], ["N", 0.2813, 0.886, 0.2595], ["N", 0.1728, 0.4818, 0.6536], ["N", 0.6753, 0.4274, 0.3399], ["N", 0.4853, 0.0482, 0.3732], ["Si", 0.8068, 0.5435, 0.0504], ["N", 0.7243, 0.7717, 0.576], ["Si", 0.4617, 0.8854, 0.9618], ["Si", 0.7239, 0.8712, 0.0266], ["Si", 0.1393, 0.9164, 0.2278], ["Si", 0.8235, 0.5647, 0.7842], ["O", 0.9741, 0.7163, 0.2614], ["N", 0.8594, 0.3145, 0.7531], ["O", 0.8635, 0.0965, 0.8263], ["Si", 0.083, 0.1428, 0.5792], ["Si", 0.4241, 0.9933, 0.4929], ["N", 0.4822, 0.2831, 0.2969], ["Si", 0.3172, 0.1738, 0.634], ["O", 0.252, 0.4885, 0.2399], ["N", 0.0176, 0.5082, 0.2348], ["Si", 0.2923, 0.5691, 0.6547], ["O", 0.8858, 0.0917, 0.2599], ["N", 0.8355, 0.5037, 0.9139], ["O", 0.3817, 0.5225, 0.5673], ["Si", 0.1427, 0.6801, 0.4974], ["Si", 0.7586, 0.3509, 0.6618], ["O", 0.2475, 0.6783, 0.5839], ["Si", 0.5985, 0.5254, 0.69], ["O", 0.7909, 0.6987, 0.7833], ["N", 0.5382, 0.9179, 0.555], ["Si", 0.9866, 0.0883, 0.3438], ["O", 0.0062, 0.299, 0.1281], ["O", 0.0052, 0.355, 0.5684], ["Si", 0.5573, 0.4947, 0.0538], ["O", 0.5119, 0.4388, 0.7515], ["Si", 0.2834, 0.2787, 0.9742], ["O", 0.6496, 0.2759, 0.6932], ["O", 0.1843, 0.9605, 0.9167], ["O", 0.0004, 0.048, 0.9848], ["Si", 0.9427, 0.2092, 0.795], ["N", 0.0439, 0.8646, 0.1187], ["N", 0.1021, 0.001, 0.5622], ["Si", 0.3182, 0.978, 0.1444], ["B", 0.7937, 0.8251, 0.488], ["N", 0.4722, 0.4693, 0.173], ["N", 0.1936, 0.2417, 0.5956], ["O", 0.4049, 0.993, 0.8955], ["Si", 0.1393, 0.4958, 0.3169], ["O", 0.7537, 0.2921, 0.9468], ["N", 0.5771, 0.6614, 0.7403], ["N", 0.3722, 0.8635, 0.0731], ["N", 0.902, 0.639, 0.1013], ["O", 0.1571, 0.3217, 0.0037], ["Si", 0.9199, 0.7803, 0.1466]]}, "structure_after_r2scan": {"lattice_angstrom": [[11.723, -0.379, 0.008], [-0.379, 12.099, 0.31], [0.008, 0.31, 11.942]], "sites_fractional": [["O", 0.3146, 0.1404, 0.9236], ["N", 0.9028, 0.3459, 0.3323], ["B", 0.5851, 0.9554, 0.6601], ["N", 0.5849, 0.3496, 0.0789], ["O", 0.7836, 0.3455, 0.5288], ["Si", 0.393, 0.8099, 0.2054], ["O", 0.4402, 0.0601, 0.1602], ["O", 0.3867, 0.6779, 0.2081], ["O", 0.5746, 0.0652, 0.6824], ["Si", 0.0389, 0.9111, 0.4731], ["N", 0.7744, 0.833, 0.1603], ["Si", 0.459, 0.3181, 0.1606], ["O", 0.429, 0.2282, 0.6929], ["Si", 0.6828, 0.7574, 0.715], ["O", 0.4998, 0.7114, 0.4761], ["B", 0.1389, 0.748, 0.7521], ["O", 0.0095, 0.1574, 0.6996], ["Si", 0.4707, 0.1879, 0.4138], ["Si", 0.1046, 0.9733, 0.0287], ["O", 0.752, 0.2084, 0.143], ["Si", 0.4014, 0.4533, 0.8432], ["B", 0.0466, 0.2849, 0.0155], ["Si", 0.0021, 0.3214, 0.4294], ["Si", 0.1455, 0.3733, 0.5623], ["O", 0.1042, 0.6447, 0.7711], ["N", 0.838, 0.8846, 0.9449], ["Si", 0.386, 0.5492, 0.2464], ["N", 0.4606, 0.5217, 0.3659], ["N", 0.0164, 0.1764, 0.4476], ["Si", 0.9425, 0.3985, 0.1974], ["Si", 0.5993, 0.8092, 0.4947], ["N", 0.7094, 0.8375, 0.3943], ["O", 0.7286, 0.2032, 0.3655], ["N", 0.1893, 0.0282, 0.1311], ["N", 0.4781, 0.5306, 0.9394], ["N", 0.5951, 0.8817, 0.998], ["O", 0.6778, 0.571, 0.0449], ["O", 0.3162, 0.3517, 0.8812], ["Si", 0.4793, 0.5768, 0.4889], ["Si", 0.8589, 0.3694, 0.8871], ["Si", 0.2141, 0.9509, 0.6385], ["Si", 0.4625, 0.6455, 0.8432], ["N", 0.6718, 0.0201, 0.241], ["Si", 0.5529, 0.1946, 0.6448], ["O", 0.6396, 0.8832, 0.7361], ["Si", 0.7565, 0.135, 0.2576], ["Si", 0.0557, 0.5648, 0.6689], ["N", 0.7229, 0.484, 0.7128], ["N", 0.3691, 0.1263, 0.5131], ["N", 0.1315, 0.4001, 0.4137], ["N", 0.3455, 0.2724, 0.1025], ["O", 0.1224, 0.8133, 0.4621], ["N", 0.5249, 0.8626, 0.2559], ["O", 0.9296, 0.5361, 0.706], ["Si", 0.8895, 0.0082, 0.9174], ["Si", 0.2933, 0.0297, 0.8569], ["N", 0.3451, 0.5744, 0.7827], ["O", 0.038, 0.6308, 0.5496], ["O", 0.1797, 0.6258, 0.3783], ["O", 0.3106, 0.9173, 0.5474], ["O", 0.5846, 0.5284, 0.5565], ["N", 0.9727, 0.2887, 0.9185], ["Si", 0.526, 0.0069, 0.2543], ["N", 0.1688, 0.8477, 0.7254], ["Si", 0.6783, 0.8762, 0.2601], ["Si", 0.762, 0.3367, 0.3925], ["Si", 0.7228, 0.321, 0.0766], ["N", 0.0613, 0.9753, 0.3387], ["Si", 0.5475, 0.4257, 0.3156], ["O", 0.4341, 0.7566, 0.8961], ["N", 0.8248, 0.424, 0.1184], ["B", 0.9679, 0.6199, 0.2047], ["O", 0.9041, 0.8693, 0.4921], ["O", 0.5629, 0.2294, 0.5098], ["N", 0.2665, 0.0582, 0.7166], ["N", 0.2806, 0.8851, 0.2584], ["N", 0.1655, 0.4785, 0.6522], ["N", 0.6831, 0.4309, 0.3365], ["N", 0.4797, 0.0534, 0.3741], ["Si", 0.8157, 0.5474, 0.0419], ["N", 0.7172, 0.7739, 0.5768], ["Si", 0.4598, 0.8724, 0.9588], ["Si", 0.724, 0.8659, 0.0265], ["Si", 0.1402, 0.9211, 0.2298], ["Si", 0.8214, 0.568, 0.7782], ["O", 0.9678, 0.7153, 0.2667], ["N", 0.8625, 0.3237, 0.7516], ["O", 0.852, 0.1046, 0.8349], ["Si", 0.0794, 0.1441, 0.5826], ["Si", 0.4207, 0.9945, 0.4982], ["N", 0.4792, 0.2905, 0.3062], ["Si", 0.3164, 0.1728, 0.6336], ["O", 0.2566, 0.4972, 0.2381], ["N", 0.0243, 0.5197, 0.2314], ["Si", 0.2882, 0.5684, 0.6533], ["O", 0.8915, 0.1004, 0.262], ["N", 0.8527, 0.5115, 0.9079], ["O", 0.3703, 0.5231, 0.5613], ["Si", 0.1517, 0.6883, 0.4895], ["Si", 0.7572, 0.357, 0.662], ["O", 0.2507, 0.6825, 0.5855], ["Si", 0.59, 0.5235, 0.6925], ["O", 0.7916, 0.6987, 0.7791], ["N", 0.5365, 0.9188, 0.5547], ["Si", 0.9961, 0.0924, 0.3427], ["O", 0.0191, 0.3179, 0.1238], ["O", 0.0048, 0.3426, 0.565], ["Si", 0.5595, 0.4892, 0.0502], ["O", 0.4968, 0.4311, 0.7481], ["Si", 0.2858, 0.2543, 0.9827], ["O", 0.6514, 0.2707, 0.6983], ["O", 0.1844, 0.9574, 0.9206], ["O", 0.0045, 0.0495, 0.9771], ["Si", 0.9381, 0.2164, 0.7949], ["N", 0.0399, 0.8717, 0.1246], ["N", 0.0971, 0.0041, 0.5667], ["Si", 0.3237, 0.9822, 0.14], ["B", 0.7907, 0.8257, 0.4874], ["N", 0.4792, 0.4738, 0.1748], ["N", 0.197, 0.2442, 0.5961], ["O", 0.4093, 0.964, 0.8695], ["Si", 0.1456, 0.5097, 0.3166], ["O", 0.7454, 0.3089, 0.9449], ["N", 0.5721, 0.6558, 0.7435], ["N", 0.3708, 0.8709, 0.0728], ["N", 0.9022, 0.648, 0.1016], ["O", 0.1486, 0.2453, 0.9972], ["Si", 0.9151, 0.7828, 0.1521]]}, "run_times": ["r²SCAN and HSE06 on the channel's crystal in our DFT code (8 atoms): 8 s on 16 vCPUs (Intel Xeon).", "melt, quench and vibrations of the glass with PET-MAD, 6 runs (128 atoms): 1,147 to 2,324 s each on 4 vCPUs (AMD EPYC, Intel Xeon).", "r²SCAN relaxation of the glass in our DFT code, 6 runs (128 atoms): 205 to 274 s each on 16 vCPUs (AMD EPYC, Intel Xeon).", "levels of the glass in our DFT code, once with HSE06 and twice with dielectric-dependent PBE0, 6 runs (128 atoms): 194 to 279 s each on 16 vCPUs (AMD EPYC, Intel Xeon).", "melt and quench of the insulator on the channel with PET-MAD, 10 runs (303 atoms): 920 to 2,549 s each on 16 vCPUs (AMD EPYC, Intel Xeon).", "r²SCAN relaxation of the stack in our DFT code, 10 runs (399 atoms): 136 to 517 s each on 16 vCPUs (AMD EPYC, Intel Xeon)."]}